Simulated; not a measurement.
{"formula": "C10H14B2Cl4N2O4Pd", "space_group": "P-1", "property": "refractive index and optical absorption", "method": {"name": "r²SCAN+rVV10 by independent particles, moved to HSE06's gap, without excitons, local fields, phonons or spin–orbit coupling", "program": "dft", "known_error": "In our tests on three crystals of molecules or rare-gas atoms the refractive index was 6 to 9% too high, partly because their relaxed cells are denser than the measured ones."}, "notes": ["If this gap lies between the filled and the empty d levels of Pd, excitations within that shell can absorb light far below it.", "The onsets rest on HSE06's gap, which is too narrow in such crystals, and leave out excitons, which lower a real edge and so take back much of that error, or reverse it. In our two tests, that gap lay 0.3 and 0.4 eV above the measured edge of absorption.", "Coordinates of k are in the reciprocal axes of the conventional cell."], "caution": "Some of these results are doubtful; see the notes after them.", "structure": {"cell": {"a": 7.804, "b": 7.31, "c": 8.24, "alpha": 62, "beta": 84.47, "gamma": 78.56}, "sites": [["N", "2i", 0.5162, 0.8082, 0.3647], ["H", "2i", 0.0441, 0.6442, 0.5139], ["H", "2i", 0.1076, 0.343, -0.02], ["H", "2i", 0.2836, 0.7276, 0.3531], ["H", "2i", 0.2634, 0.2647, 0.2776], ["H", "2i", 0.2465, 0.1135, 0.6238], ["H", "2i", 0.5269, 0.8735, 0.2241], ["H", "2i", 0.5321, 0.4058, 0.1206], ["Pd", "1a", 0, 0, 0], ["B", "2i", 0.1877, 0.5385, 0.7353], ["C", "2i", 0.3736, 0.7254, 0.4461], ["C", "2i", 0.3503, 0.6455, 0.6344], ["C", "2i", 0.3675, 0.2672, 0.3539], ["C", "2i", 0.3544, 0.1861, 0.5422], ["C", "2i", 0.5166, 0.3482, 0.2671], ["O", "2i", 0.0497, 0.5428, 0.6428], ["O", "2i", 0.2008, 0.4229, 0.9205], ["Cl", "2i", 0.0161, 0.0434, 0.2586], ["Cl", "2i", 0.3006, 0.8903, 0.0042]], "relaxed_in": "r²SCAN+rVV10", "starting_structure": "a measured one from the Crystallography Open Database"}, "values": {"refractive_index_at_long_wavelengths": 1.78, "electronic_permittivity": 3.17, "refractive_index_at_589_nm": 1.82, "refractive_index_at_589_nm_by_polarisation": {"at 23° from b": 1.64, "at 36° from c": 1.9, "at 28° from a": 1.92}, "birefringence_at_long_wavelengths": 0.255, "birefringence_at_589_nm": 0.283, "abbe_number": 24, "onset_of_direct_absorption_at_1_per_μm_eV": 3.52, "onset_above_band_gap_eV": 0.2, "onset_of_direct_absorption_at_10_per_μm_eV": 4.68, "direct_absorption_at_589_nm_per_μm": 0, "efficiency_of_an_ideal_solar_cell_0.5_μm_thick_by_direct_absorption_percent": 1.0}, "ground_state": {"method": "r²SCAN+rVV10", "program": "dft", "energy_above_hull_meV_per_atom": 197, "magnetic_order": "none"}, "notes_on_the_results": {"notes": ["Every transition is moved up by 1.38 eV, which makes the least direct gap 3.45 eV, as in HSE06. The band gap in HSE06 is 3.32 eV, and without phonons nothing is absorbed between the two.", "The transition across r²SCAN+rVV10's least direct gap, at the zone-boundary point k = (0, 0.5, 0), is forbidden or nearly so: its Kane energy 2|p|²/m is under 0.01 eV. The first transition at that point whose mean Kane energy is 1 eV or more lies 1.85 eV higher.", "Some polarisation reaches 1 per μm at 3.48 eV, but from 3.94 to 4.10 eV none does, and only at 4.19 eV do they all. The first polarisation lies along a and the last at 29° from b, 73° apart. In between, the strongest absorption falls back to 0.21 per μm, at 4.08 eV.", "Up to 10 eV, the mean ε₂, smoothed by 0.1 eV, has peaks of 0.22 at 3.7 eV, 1.5 at 4.9 eV, 5.3 at 6.1 eV and 3.3 at 6.6 eV.", "Spin–orbit coupling, which is left out, narrows the band gap by 0.06 eV, and may move the onsets by as much.", "A weaker band lies below the main absorption, and the onset at 1 per μm may be either's.", "The remaining notes are on the crystal's structure and ground state.", "The crystal's relaxation moved far from the starting structure.", "Its cell's a ends 13% longer than in the measured structure from which it began, which is beyond the usual error.", "In our tests on crystals of molecules, so narrow a gap in r²SCAN+rVV10 was typically 25 to 40% narrower than HSE06's."]}, "run_times": {"this_property": ["HSE06 single point with band energies (37 atoms, 36 k-points, bands at 6 k-points): 24 s on 32 vCPUs (AMD EPYC).", "r²SCAN+rVV10 single point with independent-particle optics (37 atoms, 48 k-points, 170 bands, k·p interpolation between the k-points): 35 s on 16 vCPUs (AMD EPYC).", "r²SCAN+rVV10 single point with independent-particle optics (37 atoms, 48 k-points, 1 k-point for the optics, 55 empty bands): 21 s on 16 vCPUs (AMD EPYC).", "Together these used 28 vCPU-minutes."]}}